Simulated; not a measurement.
{"formula": "Sr2ZrSnO6", "space_group": "P2_1/c", "property": "dielectric response", "method": {"name": "r²SCAN perturbation theory, at 0 K", "program": "dft", "known_error": "In our tests against measurements, in r²SCAN, electronic permittivities under 5, in transition metals' compounds, were typically 10% off (4 crystals), and static ones from 20 to 40 were 16% off (20, mostly measured at room temperature)."}, "notes": ["The indices and the reflectance, at normal incidence, hold well below the gap and above the vibrations, and the polarisability is by Clausius and Mossotti's relation. A single permittivity is a mean over directions, and the single index and the reflectance follow from the mean electronic permittivity. The principal indices are listed lowest first, and the birefringence is their spread.", "Tensors have x along a and y in the plane of a and b, and a Born tensor is that of the atom at its site's listed position, with a row for each direction of the field. An element's sites are numbered in the structure's order.", "The listed frequencies are harmonic, at Γ and transverse, with each degenerate set given once. Stability away from Γ wasn't calculated.", "The values leave out spin–orbit coupling.", "The remaining notes are on the crystal's structure and ground state.", "The gap in r²SCAN is typically 20 to 30% too narrow, by our tests."], "values": {"static_permittivity": 21.2, "electronic_permittivity": 4.01, "ionic_permittivity": 17.2, "refractive_index": 2.0, "principal_refractive_indices": [1.999, 2.0, 2.009], "birefringence": 0.01, "reflectance_below_the_gap": 0.112, "electronic_polarisability_Å3_per_formula_unit": 16.2, "static_permittivity_tensor": [[19.3, 0, 0.2], [0, 22.6, 0], [0.2, 0, 21.7]], "electronic_permittivity_tensor": [[4.03, 0, 0.01], [0, 4.0, 0], [0.01, 0, 4.0]], "born_charges_e": [{"site": "Sr", "mean": 2.49, "tensor": [[2.54, -0.11, 0.03], [-0.11, 2.47, -0.01], [-0.02, -0.03, 2.46]]}, {"site": "Zr", "mean": 5.45, "tensor": [[5.49, -0.21, 0.34], [0.13, 5.41, 0.07], [-0.23, 0.09, 5.46]]}, {"site": "Sn", "mean": 4.62, "tensor": [[4.61, -0.2, -0.32], [0.16, 4.63, -0.03], [0.26, -0.08, 4.63]]}, {"site": "O1", "mean": -2.51, "tensor": [[-1.97, -0.02, 0.13], [-0.07, -1.82, -0.04], [0.18, -0.05, -3.75]]}, {"site": "O2", "mean": -2.51, "tensor": [[-2.71, 0.93, -0.09], [0.93, -2.94, 0.16], [-0.09, 0.11, -1.88]]}, {"site": "O3", "mean": -2.51, "tensor": [[-2.91, -0.9, -0.08], [-0.95, -2.73, -0.07], [-0.08, -0.01, -1.88]]}], "infrared_active_frequencies_cm-1": [96, 99, 109, 121, 130, 140, 141, 153, 157, 210, 217, 232, 236, 245, 247, 263, 264, 269, 273, 276, 311, 317, 319, 325, 364, 383, 457, 572, 573, 581, 585, 586, 594], "permittivity_that_each_adds": [0.01, 0.3, 0.78, 1.02, 0.18, 1.81, 1.49, 1.24, 0.01, 0.17, 0.2, 0.21, 0.64, 1.83, 1.82, 0.55, 0.35, 0.04, 0.21, 1.36, 0.0, 0.71, 0.79, 0.26, 0.01, 0.0, 0.01, 0.01, 0.0, 0.43, 0.0, 0.41, 0.37], "other_optical_frequencies_cm-1": [91, 110, 116, 123, 131, 132, 144, 162, 168, 236, 271, 291, 305, 322, 387, 399, 406, 435, 542, 543, 546, 714, 756, 777], "highest_polar_longitudinal_frequency_cm-1": 728}, "structure": {"cell": {"a": 5.761, "b": 5.783, "c": 9.977, "beta": 125.22}, "sites": [["Sr", "4e", 0.2561, 0.026, 0.7504], ["Zr", "2a", 0, 0, 0], ["Sn", "2d", 0.5, 0, 0.5], ["O", "4e", 0.1842, 0.014, 0.2517], ["O", "4e", 0.256, 0.7172, 0.0357], ["O", "4e", 0.3188, 0.22, 0.0352]], "relaxed_in": "r²SCAN", "starting_structure": "a calculated one from the Alexandria database"}, "ground_state": {"method": "r²SCAN", "program": "dft", "energy_above_hull_meV_per_atom": 0, "magnetic_order": "none"}, "notes_on_the_results": {"notes": ["Of the 17.2 that the ions add to the mean permittivity, 1.83 comes from the vibration at 245 cm⁻¹ (kinetic energy 63% O, 19% Zr and 16% Sn), 1.82 from that at 247 cm⁻¹ (56% O, 21% Sn and 20% Zr) and 1.81 from that at 140 cm⁻¹ (60% Sr, 18% O and 16% Sn). The lowest vibration that adds 0.1 or more is at 99 cm⁻¹ (85% Sr and 10% Zr), and adds 0.30. The polar vibrations' mean frequency, weighted by what each adds and taken over inverse squares, is 179 cm⁻¹.", "The lowest optical vibration's kinetic energy is 69% Sr and 31% O, and the highest one's 100% O.", "The structure's symmetry forbids piezoelectricity."]}, "run_times": {"this_property": ["r²SCAN DFPT Γ-point phonons, permittivity and Born charges with their ground state (20 atoms, 36 k-points, further k-points of its own for the field's response): 74 s on 16 vCPUs (Intel Xeon)."]}}